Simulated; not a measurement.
{"formula": "La2SeS", "space_group": "P4/mmm", "property": "orbital make-up of the electronic states", "method": {"name": "r²SCAN+rVV10, with Löwdin's projections of the states", "program": "our DFT code", "known_error": "In our tests on 61 crystals, our DFT code and VASP agreed within 0.05 eV on a centre and 1 point on a share nine times in ten, but another choice of orbitals often changes a share by 10 to 60% of itself, and typically moves a centre by 0.1 eV, or by 0.3 for an early metal's d and 0.7 for a metal's p."}, "notes": ["Our DFT code projects the states on free atoms' orbitals, made orthogonal by Löwdin's method, and our own script averages over energy, so counts and shares are approximate.", "A shell's centre is the mean energy of the middle 80% of its filled states, over all its element's atoms, and its marks are the means around their 10% and 90% points. Its count includes its share of the bonds, so a formally empty shell has one too.", "Energies are from the Fermi level, and states are counted down to −12 eV, or −17 for La 5d, Se 4p and S 3p. A shell may have gaps between its marks, so its centre is a mean and needn't be a level. Weight in a distant band can pull a mark far out, and the centre too.", "Densities of states are of both spins, and are converged to about 5%, except beside narrow peaks and in dips. Those at the Fermi level are averaged over about 0.1 eV, so beside a steep edge they take in its tail.", "The rest of the states lies in shells that aren't named, such as most elements' outer s, or in no orbital, as between the atoms. Most metals' empty p shells aren't projected on, so their neighbours' counts and shares take in part of that weight.", "The d shell of La is wide enough to take in part of the neighbours' states, so its weight in the filled states and at the Fermi level can be too high.", "The f shell of La is empty in the free atom, so its count is mixed in from other states, and its weight in the filled states and at the Fermi level depends much on the projection.", "These states are calculated without spin–orbit coupling, which would split Se 4p."], "structure": {"cell": {"a": 4.227, "c": 5.977}, "sites": [["La", "1a", 0, 0, 0], ["La", "1d", 0.5, 0.5, 0.5], ["Se", "1b", 0, 0, 0.5], ["S", "1c", 0.5, 0.5, 0]], "relaxed_in": "r²SCAN+rVV10", "starting_structure": "a calculated one from the Open Quantum Materials Database"}, "values": {"filled_shells": {"La 5d": {"electrons_per_atom": 2.1, "centre_eV": null, "lower_mark_eV": null, "upper_mark_eV": -0.3}, "La 4f": {"electrons_per_atom": 0.2, "centre_eV": -2.3, "lower_mark_eV": -4.8, "upper_mark_eV": -0.1}, "Se 4p": {"electrons_per_atom": 4.4, "centre_eV": -4.54, "lower_mark_eV": -5.4, "upper_mark_eV": -3.8}, "S 3p": {"electrons_per_atom": 4.5, "centre_eV": -4.56, "lower_mark_eV": -5.4, "upper_mark_eV": -4.0}}, "states_at_the_fermi_level_per_eV_per_atom": 0.6, "mean_states_per_eV_per_atom_in_ranges_from_the_fermi_level": {"−1.5 to 0 eV": 0.32, "−0.3 to 0 eV": 0.53, "0 to 0.3 eV": 0.63, "0 to 1.5 eV": 1.07}, "shares_at_the_fermi_level_percent": {"La 5d": 71, "La 4f": 18, "S 3p": 3, "Se 4p": 3, "the rest": 6}, "states_at_the_fermi_level_per_eV_per_atom_of_its_element": {"La 5d": 0.85, "La 4f": 0.22, "Se 4p": 0.064, "S 3p": 0.066}}, "ground_state": {"method": "r²SCAN+rVV10", "program": "our DFT code", "energy_above_hull_meV_per_atom": 22, "magnetic_order": "none"}, "notes_on_the_results": {"notes": ["Part of La 5d lies far down, among the s bands, which pull its lower mark down to −9.4 eV, and can pull its centre too, which comes out at −3.35 eV, so neither is given as a value.", "Within 1.5 eV of the Fermi level the density of states, per eV and atom and averaged over about 0.1 eV, is highest (4.20) at the upper end of that range. Within 1.5 eV of the Fermi level it is lowest (0.12) at the lower end of that range.", "The remaining notes are on the crystal's structure and ground state.", "The crystal lies 22 meV per atom above another structure of this formula, one from Alexandria in space group R-3m."]}, "run_times": {"this_property": ["Our DFT code, r²SCAN+rVV10 single point with density of states (4 atoms, 486 k-points, 2,816-point k-mesh for the density of states): 39 s on 4 vCPUs (Intel Xeon)."]}}